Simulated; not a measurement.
{"formula": "CoMnS2", "space_group": "P-4m2", "property": "one free layer's structure and bands, and the energy to peel it off the crystal", "method": {"name": "r²SCAN+rVV10", "program": "dft", "known_error": "Layers with moments or a Hubbard U are all but untested against measurement, and in our tests of r²SCAN+rVV10 on others its exfoliation energies lay within the wide scatter of measurements for three crystals and 35% under the one measurement for a fourth, and of gapless layers only graphene has been compared, whose work function it put 0.3 eV too low."}, "notes": ["The layer's values leave out spin–orbit coupling.", "The free layer keeps the order of spins that it has within the crystal, and no other was tried.", "r²SCAN can give a metal moments that the real one lacks, so the layer's may be false, and so may the bands that it has with them.", "The shortest contact between the crystal's layers is S–S.", "The layer was relaxed with about 14 Å of vacuum between its images, keeping its symmetry, and wasn't tested for distortions or unstable vibrations. Its cell is converged to about 0.3% by its stress, with any steps made between relaxations in fixed cells.", "The space group and the ground state are the bulk crystal's, as are the sizes of the errors in the later notes, though their warnings about the method hold for the layer too.", "The remaining notes are on the crystal's structure and ground state.", "Without a U, r²SCAN+rVV10 can turn an insulating sulfide or selenide with moments into a metal, as r²SCAN did GaV₄S₈ in our tests, though most such metals had no gap in HSE06 either.", "r²SCAN+rVV10 can give a metal moments that are too large, or that the real one lacks, and can choose the wrong order."], "caution": "Some of these results are doubtful; see the notes after them.", "values": {"exfoliation_energy_meV_per_Å2": 20.8, "exfoliation_energy_meV_per_atom": 82, "layer_band_gap_eV": 0.0, "layer_states_at_fermi_level_per_eV_per_atom": 0.27, "layer_band_overlap_eV": 0.35, "layer_gap_of_one_spin_eV": 2.11, "layer_work_function_eV": 5.25, "layer_magnetic_order": "ferrimagnetic", "layer_net_moment_μB_per_formula_unit": 2.0, "layer_thickness_between_outermost_nuclei_Å": 2.52, "layer_strain_when_freed_percent": -1.5, "layer_spacing_in_the_crystal_Å": 4.79, "shortest_contact_between_layers_Å": 3.65}, "structure": {"free_layer": {"layer_group_in_its_standard_setting": "p-4m2", "cell": {"a": 3.912, "b": 3.912, "gamma": 90.0}, "columns": ["element", "x", "y", "height_Å", "moment_within_its_sphere_μB"], "atoms": [["Co", 0.0, 0.0, 0.0, -1.98], ["Mn", 0.5, 0.5, 0.0, 3.78], ["S", 0.5, 0.0, -1.262, -0.04], ["S", 0.0, 0.5, 1.262, -0.04]], "relaxed_in": "r²SCAN+rVV10"}, "bulk_crystal": {"cell": {"a": 3.972, "c": 4.786}, "sites": [["Co", "1a", 0, 0, 0], ["Mn", "1b", 0.5, 0.5, 0], ["S", "2g", 0, 0.5, 0.2565]], "relaxed_in": "r²SCAN+rVV10", "starting_structure": "a calculated one from the Alexandria database"}}, "ground_state": {"method": "r²SCAN+rVV10", "program": "dft", "energy_above_hull_meV_per_atom": 160, "magnetic_order": "ferrimagnetic"}, "notes_on_the_results": {"notes": ["The layer's bands overlap only slightly, and the method makes gaps too narrow, so the real layer may have one.", "The layer is a half-metal, whose Fermi level lies in the gap of one spin.", "The remaining notes are on the crystal's structure and ground state.", "The crystal's relaxation moved far from the starting structure.", "Learned potentials relaxed some other structures of this formula and put them higher, and DFT didn't calculate them, so one may still be lower."]}, "run_times": {"this_property": ["r²SCAN+rVV10 single point, 2 runs (4 atoms, 14×14×14 k-mesh, spin-polarised): 15 to 38 s each on 16 vCPUs (AMD EPYC).", "r²SCAN+rVV10 single point, 2 runs (4 atoms, 196 k-points, spin-polarised, cell with vacuum): 22 to 26 s each on 4 vCPUs (AMD EPYC).", "r²SCAN+rVV10 relaxation in a fixed cell, 3 runs (4 atoms, 196 k-points, spin-polarised, cell with vacuum, 4 steps): 9 to 13 s each on 16 vCPUs (AMD EPYC), summing to 32 s.", "r²SCAN+rVV10 single point with band energies, 2 runs (4 atoms, 196 k-points, spin-polarised, cell with vacuum): 22 s (bands at 111 k-points) and 27 s (bands at 304 k-points) on 16 vCPUs (AMD EPYC).", "r²SCAN+rVV10 single point with band energies, 2 runs (4 atoms, 196 k-points, spin-polarised, cell with vacuum): 22 s (bands at 10 k-points) and 23 s (bands at 14 k-points) on 4 vCPUs (AMD EPYC).", "Together these used 42 vCPU-minutes."]}}